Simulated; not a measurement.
{"formula": "SiBiP", "space_group": "Cc", "property": "orbital make-up of the electronic states", "method": {"name": "r²SCAN+rVV10, with Löwdin's projections of the states", "program": "our DFT code", "known_error": "In our tests on 61 crystals, our DFT code and VASP agreed within 0.05 eV on a centre and 1 point on a share nine times in ten, but another choice of orbitals often changes a share by 10 to 60% of itself, and typically moves a centre by 0.1 eV, or by 0.3 for an early metal's d and 0.7 for a metal's p."}, "notes": ["Our DFT code projects the states on free atoms' orbitals, made orthogonal by Löwdin's method, and our own script averages over energy, so counts and shares are approximate.", "A shell's centre is the mean energy of the middle 80% of its filled states, over all its element's atoms, and its marks are the means around their 10% and 90% points. Its count includes its share of the bonds, so a formally empty shell has one too.", "Energies are from the Fermi level, and states are counted down to −17 eV. A shell may have gaps between its marks, so its centre is a mean and needn't be a level. Weight in a distant band can pull a mark far out, and the centre too.", "Densities of states are of both spins, and are converged to about 5%, except beside narrow peaks and in dips. Those at the Fermi level are averaged over about 0.1 eV, so beside a steep edge they take in its tail.", "The rest of the states lies in shells that aren't named, such as most elements' outer s, or in no orbital, as between the atoms.", "These states are calculated without spin–orbit coupling, which would split Bi 6p."], "values": {"filled_shells": {"Si 3p": {"electrons_per_atom": 2.5, "centre_eV": null, "lower_mark_eV": null, "upper_mark_eV": -1.9}, "Bi 6s": {"electrons_per_atom": 1.9, "centre_eV": -10.82, "lower_mark_eV": -12.5, "upper_mark_eV": -5.7}, "Bi 6p": {"electrons_per_atom": 3.0, "centre_eV": -2.7, "lower_mark_eV": -6.7, "upper_mark_eV": -0.8}, "P 3p": {"electrons_per_atom": 3.6, "centre_eV": -3.8, "lower_mark_eV": -8.2, "upper_mark_eV": -1.4}}, "states_at_the_fermi_level_per_eV_per_atom": 0.14, "mean_states_per_eV_per_atom_in_ranges_from_the_fermi_level": {"−1.5 to 0 eV": 0.31, "−0.3 to 0 eV": 0.14, "0 to 0.3 eV": 0.13, "0 to 1.5 eV": 0.19}, "shares_at_the_fermi_level_percent": {"Bi 6p": 82, "P 3p": 6, "Bi 6s": 5, "Si 3p": 3, "the rest": 4}, "states_at_the_fermi_level_per_eV_per_atom_of_its_element": {"Si 3p": 0.011, "Bi 6s": 0.023, "Bi 6p": 0.34, "P 3p": 0.025}}, "structure": {"cell": {"a": 15.515, "b": 3.457, "c": 6.044, "beta": 113.01}, "sites": [["Si", "4a", 0, 0.2384, 0], ["Bi", "4a", 0.19, 0.1819, 0.1932], ["P", "4a", 0.4277, 0.2396, 0.7597]], "relaxed_in": "r²SCAN+rVV10", "starting_structure": "a calculated one from the Alexandria database"}, "ground_state": {"method": "r²SCAN+rVV10", "program": "our DFT code", "energy_above_hull_meV_per_atom": 41, "magnetic_order": "none"}, "notes_on_the_results": {"notes": ["Part of Si 3p lies far down, among the s bands, which pull its lower mark down to −12.0 eV, and can pull its centre too, which comes out at −5.16 eV, so neither is given as a value.", "Within 1.5 eV of the Fermi level the density of states, per eV and atom and averaged over about 0.1 eV, is highest (0.71) at the lower end of that range. Within 1.5 eV of the Fermi level it is lowest (0.13) at +0.50 eV."]}, "run_times": {"this_property": ["Our DFT code, r²SCAN+rVV10 single point with density of states (6 atoms, 847 k-points, 4,800-point k-mesh for the density of states): 49 s on 16 vCPUs (AMD EPYC)."]}}